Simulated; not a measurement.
{"formula": "La2Cu2Ag3", "space_group": "C2/m", "property": "optical response and colour of a metal", "method": {"name": "r²SCAN", "program": "dft", "known_error": "In our tests on 21 metals, its reflectance near 633 nm missed the measured one by 4 percentage points in the median, but by 19 to 28 in copper, TiN and AuAl₂, and in an earlier test by 38 in VN."}, "notes": ["The spectrum is that of independent particles, without local fields or spin–orbit coupling. The free electrons' damping isn't calculated, but taken as 0.1 eV. The transitions between bands are smeared by 0.1 eV, and their lifetimes, which would smooth peaks and dips, are left out.", "A reflectance is a flat surface's at normal incidence, and the colour is that of its mirror reflection in daylight. They and ε are means over polarisations. The film is free-standing and has that mean ε, and the sunlight is AM1.5G. The sphere is far smaller than the wavelength, and a value for a range is a mean over photon energy.", "r²SCAN puts the filled d bands of Cu and Ag too high, so any transitions from them begin too low, in a true metal by some tenths of an eV. r²SCAN misplaces the f levels of La, so the transitions from or to them are unreliable.", "The lowest plasmon is taken as the first energy at which ε₁ rises through zero with an ε₂ under 2, or under 5 if that zero is sharp. The strongest peak of energy loss can lie far higher. Over 8 eV ε₁ often grazes zero, so the plasmon can be many eV wide, and another zero could have counted. Its energy hasn't been tested against measurement."], "values": {"unscreened_plasma_energy_of_free_electrons_eV": 3.75, "least_unscreened_plasma_energy_over_polarisations_eV": 3.05, "polarisation_of_plasmon_and_onset": "in the direction in which the crystal conducts best", "lowest_plasmon_eV": 10.39, "interband_onset_eV": null, "reflectance_percent": {"450 nm": 49, "550 nm": 57, "633 nm": 58, "650 nm": 59}, "permittivity_at_633_nm": {"ε1": -5.7, "ε2": 16}, "interband_ε2": {"0.5 eV": 64, "0.75 eV": 42, "1 eV": 30, "1.25 eV": 27, "1.5 eV": 26, "2 eV": 16, "3 eV": 8.9, "5 eV": 5.4}, "plasmonic_quality_−ε1/ε2_at_633_nm": 0.35, "colour_CIELAB": {"L*": 80, "a*": -2, "b*": 7, "C*": 7}, "sunlight_absorbed_by_an_opaque_piece_percent": 39, "daylight_through_a_10_nm_film_percent": 29, "width_of_hyperbolic_range_eV": 0.0, "absorption_of_a_small_sphere_in_water_um2_per_um3": {"400 to 700 nm": 22, "700 to 1350 nm": 5.4}, "mean_interband_ε2_from_800_to_2500_nm": 36}, "structure": {"cell": {"a": 10.182, "b": 4.279, "c": 6.963, "beta": 100.57}, "sites": [["La", "4i", 0.3749, 0, 0.674], ["Cu", "4i", 0.0817, 0, 0.6559], ["Ag", "2a", 0, 0, 0], ["Ag", "4i", 0.3106, 0, 0.1348]], "relaxed_in": "r²SCAN", "starting_structure": "a calculated one from the Alexandria database"}, "ground_state": {"method": "r²SCAN", "program": "dft", "energy_above_hull_meV_per_atom": 69, "magnetic_order": "none"}, "notes_on_the_results": {"notes": ["The free electrons' plasma energy is 3.75 eV (4.1 along b, 4.0 at 36° from c and 3.1 at 25° from a). The plasmon is given for light polarised in the direction in which the crystal conducts best. With the transitions between bands, the lowest plasmon lies at 10.39 eV, where that polarisation's ε₁ rises through zero and ε₂, with the free electrons' part, is 1.1.", "For light polarised in the direction in which the crystal conducts best, the ε₂ of the transitions between bands is already over 1 at 0.3 eV, the lowest energy that is looked at, so no onset is given. A clear window, in which it stays under 1 just above the plasmon, is looked for only where the plasmon lies under 5 eV.", "At 633 nm, by axis, ε is −11 + 18i at 48° from a, −6.3 + 16i along b and −0.37 + 15i at 38° from c. Depending on the polarisation, the reflectance runs from 50 to 65%, a contrast of 16 points by the unrounded values.", "The absorption of a small sphere of it in water has no strong, clear peak between 0.5 and 5 eV, but rises to 76 μm² per μm³ by 5 eV. The sphere's plasmon needs ε₁ near −3.5 and a small ε₂.", "From 4.90 eV to 5.95 eV, ε₁ is negative for one polarisation and positive for another, and that is the widest of several such stretches. But to count as hyperbolic it has to be larger in size than ε₂ in both, and no such range is 0.05 eV wide. Within that stretch it comes nearest at 5.08 eV, where ε is −2.2 + 6.3i nearly perpendicular to the bc plane and 0.60 + 4.5i at 4° from c."]}, "run_times": {"this_property": ["r²SCAN single point with independent-particle optics (7 atoms, 480 k-points, 240-point k-mesh for the optics, 127 bands, k·p interpolation between the k-points): 2.0 min on 4 vCPUs (AMD EPYC)."]}}